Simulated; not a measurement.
{"defect": "interstitial H", "place": "3.7 Å into the amorphous Y₂O₃ from interface 1, amorphous Y₂O₃ under amorphous SiO₂", "stack": "amorphous Y₂O₃ on amorphous SiO₂", "series": ["interstitial H in a stack of amorphous Y₂O₃ on amorphous SiO₂, by its depth at interface 1, amorphous Y₂O₃ under amorphous SiO₂"], "model": "The clean cell has 205 atoms and is 11.0 × 11.0 Å in the plane. It repeats 12 Å of amorphous Y₂O₃ and 13 Å of amorphous SiO₂, with no vacuum. The periodic stack has 12 Å of amorphous Y₂O₃ and 13 Å of amorphous SiO₂, with two abrupt interfaces and no hydrogen. Both glasses were melted and quenched together, with walls to keep their cations from mixing, on the learned potential NEP89, and then annealed on the learned potential PET-MAD, while a restraint kept the layers from polarising along the normal. This one was chosen from 8 that r²SCAN relaxed, by their energies, gaps, built-in fields and odd coordinations. r²SCAN aged it by keeping whichever of 770 local disturbances lowered it, and relaxed its atoms and its period at a fixed area. The disorder of so small a cell leaves a built-in field of about 0.5 V/nm in the amorphous Y₂O₃, in r²SCAN. It is one model of many possible local structures.", "method": "Plane-wave PAW DFT in our DFT code, with waves that fade out about a cutoff of 510 eV and end at 561, the one k-point (¼, ¼, ¼) and 0.01 eV of Gaussian smearing. The meta-GGA r²SCAN and the screened hybrid HSE06 each relaxed all the atoms, at a fixed lattice. The learned potential PET-MAD, which knows no charge, relaxed 70 starts near this site and proposed 26 forms. Rough neutral single points, and then the relaxed states' orbitals, suggested which charges could be stable with the Fermi level between about -1.6 and 5.9 eV on HSE06's scale below. No charge past ±4 was tried, nor past ±2 in a cell that differs from the clean one only by an O atom or an added H. r²SCAN relaxed the likeliest forms, and some that were built by rule, with the charge +1, 0 or −1. In each charge that it held, it also relaxed any new form among the lowest two that another learned potential found from those forms and 32 or more distortions. That search had two rounds, whose starts and forms are counted together, repeats included. The second had more and other distortions, and handed up to twice as many forms to r²SCAN. HSE06 relaxed the lowest of them and further starts, with the charge +1, 0 or −1. Each charge's lowest state was then solved again, in every functional, with a free spin and a search for lower electronic states. A charge counts only if it stays at the defect. Its periodic images are removed by this study's own solution of Komsa and Pasquarello's model, with a Gaussian charge and a fitted dipole between layers of calculated permittivity, lined up at the far atoms. As a check, HSE06 relaxed each state again in a cell of twice the area, without that search. A layer's band edges are calculated apart, in the same functional on a k-mesh, and lined up by the potential at its inner atoms. They are the bulk material's, and lack a thin layer's confinement, though a monolayer's are those of the lone sheet. A crystal's have r²SCAN's shift from spin–orbit coupling, which nothing else has, and a glass's lie in the tails of its bands. No energy has vibrations or temperature.", "known_errors": "Against 10 measured levels of dangling bonds at Si and SiC under SiO₂, HSE06 was 0.58 eV off on average (28% of the gap). That failed our check, as it did no better between like cases than predicting no change. On Si its +1/0 levels were on average 0.31 eV too low (28%), and its 0/−1 levels 0.13 eV too high (12%). Against 46 measured levels of main-group defects in bulk crystals, placed in the middle of such stacks' channels, HSE06 gave a value for 43, and was 0.13 eV off on average (7% of the gap). That missed our marks, but beat predicting no change between like cases. Against 24 measured levels of transition metals placed likewise, HSE06 was 0.18 eV off on average (13% of the gap). That passed our check. Against 9 measured levels in insulators, which are less surely assigned, HSE06 gave a value for 7, and was 0.54 eV off on average (8% of the insulator's calculated gap), mostly too low. That missed our marks, but beat predicting no change between like cases. Against 36 measured valence offsets at insulators, HSE06 was 0.73 eV off on average (36% of their size), mostly too low. That missed our marks, but beat predicting no change between like cases. HSE06's isotropic hyperfine couplings were a median of 22% from 9 measured ones. That missed our marks, but beat predicting no change between like cases. A 4×4 k-mesh moved r²SCAN's formation energies of seven defects by up to 0.03 eV (about 1%) in a stack on Si that is 12 Å wide, and a Si vacancy's by 0.18 eV (about 5%) in one of 11 Å. The search for forms had one round unless the method says two, and it can miss a lower one, above all in a glass. After one round, a harder search put some charge over 0.1 eV lower in r²SCAN in 18 of 70 random defects, by 0.55 eV on average (19% of those formation energies) and up to 1.3. After two, a third round did so in 8 of 50 others, by 0.47 eV on average (23% of those formation energies) and up to 1.0. A state with fewer than two unpaired electrons had our DFT code's light search for lower electronic states, and its standard one lowered none of 180 such states. In 139 defects, VASP's r²SCAN levels on the same structures differed by 0.02 eV on average (0.8% of the first layer's HSE06 gap).", "notes": ["In HSE06 these atoms have left their sites in the clean stack, by up to 2.3 Å: in charge 0, O44 and O72; in charge −1, O72 and O79. The energies and levels of such a charge include that rearrangement.", "In charge 0 the atoms ended in different forms in HSE06 and r²SCAN, so part of their difference is one of structure.", "In HSE06's charge −1 the stack has rebonded well beyond the defect, and an atom over 5 Å away has moved by over 1 Å. Its energy and levels include that rearrangement.", "In HSE06's charge 0 the H is no atom or hydride, but still a proton on an anion, and each electron beyond charge +1 lies on the stack's own atoms beside it.", "In charge +1 it lies 1.6 Å into the amorphous Y₂O₃ from interface 1, amorphous Y₂O₃ under amorphous SiO₂.", "In charge −1 it lies 2.7 Å into the amorphous Y₂O₃ from interface 1, amorphous Y₂O₃ under amorphous SiO₂."], "conventions": "Edges, levels and orbitals count from each functional's own valence edge of amorphous Y₂O₃, where that layer comes nearest to the defect. A formation energy has the Fermi level there, and exchanges atoms with H₂ molecules. Atoms keep their numbers in the clean stack. The near atoms' places count from the defect's centre, with z across the layers. Each is at its periodic image nearest that, so a bond may cross the cell's edge. An IAO charge is an atom's charge in our DFT code's intrinsic atomic orbitals. A distortion includes any shift of whole layers against each other, which so small a cell can exaggerate.", "band_edges_eV": {"HSE06": {"amorphous Y₂O₃": {"valence": 0.0, "conduction": 5.15}, "amorphous SiO₂": {"valence": -1.56, "conduction": 5.91}}, "HISS": {"amorphous Y₂O₃": {"valence": 0.0, "conduction": 5.89}, "amorphous SiO₂": {"valence": -1.8, "conduction": 6.75}}, "TASK": {"amorphous Y₂O₃": {"valence": 0.0, "conduction": 5.53}, "amorphous SiO₂": {"valence": -1.62, "conduction": 6.87}}, "r²SCAN": {"amorphous Y₂O₃": {"valence": 0.0, "conduction": 4.19}, "amorphous SiO₂": {"valence": -1.42, "conduction": 4.95}}}, "lowest held charges as the Fermi level rises through the gap of amorphous Y₂O₃": {"HSE06": ["+1", "−1"], "HISS": ["+1", "−1"], "TASK": ["+1", "−1"], "r²SCAN": ["+1", "−1"]}, "charge_transition_levels": [{"charges": "+1/0", "eV": {"HSE06": 4.44, "HISS": 5.01, "TASK": 3.98, "r²SCAN": 4.11}, "against amorphous Y₂O₃": {"in the gap": ["HSE06", "HISS", "TASK", "r²SCAN"]}, "in_HSE06": {"both_charges_can_be_the_lowest": false, "mass_weighted_distortion_angstrom_root_u": 17.8, "note": "The two charges differ in their bonds, so the distortion and any relaxation energy include that rebonding, which may have a barrier.", "from the edges of amorphous Y₂O₃, eV": {"over_valence": 4.44, "under_conduction": 0.71}, "from the edges of amorphous SiO₂, eV": {"over_valence": 6.0, "under_conduction": 1.48}, "at the fixed atoms of charge 0": {"vertical_level_eV": 2.13, "relaxation_energy_eV": 2.31}, "eV in a cell of twice the area": 4.49}}, {"charges": "+1/−1", "eV": {"HSE06": 3.0, "HISS": 3.52, "TASK": 2.37, "r²SCAN": 2.23}, "against amorphous Y₂O₃": {"in the gap": ["HSE06", "HISS", "TASK", "r²SCAN"]}, "in_HSE06": {"both_charges_can_be_the_lowest": true, "mass_weighted_distortion_angstrom_root_u": 17.8, "note": "The two charges differ in their bonds, so the distortion and any relaxation energy include that rebonding, which may have a barrier.", "from the edges of amorphous Y₂O₃, eV": {"over_valence": 3.0, "under_conduction": 2.15}, "from the edges of amorphous SiO₂, eV": {"over_valence": 4.56, "under_conduction": 2.91}, "eV in a cell of twice the area": 3.04}}, {"charges": "0/−1", "eV": {"HSE06": 1.57, "HISS": 2.02, "TASK": 0.77, "r²SCAN": 0.34}, "against amorphous Y₂O₃": {"in the gap": ["HSE06", "HISS", "TASK", "r²SCAN"]}, "in_HSE06": {"both_charges_can_be_the_lowest": false, "mass_weighted_distortion_angstrom_root_u": 17.0, "note": "The two charges differ in their bonds, so the distortion and any relaxation energy include that rebonding, which may have a barrier.", "from the edges of amorphous Y₂O₃, eV": {"over_valence": 1.57, "under_conduction": 3.59}, "from the edges of amorphous SiO₂, eV": {"over_valence": 3.12, "under_conduction": 4.35}, "at the fixed atoms of charge 0": {"vertical_level_eV": 5.09, "relaxation_energy_eV": 3.52}, "eV in a cell of twice the area": 1.6}}], "U = E(q+1) + E(q−1) − 2E(q), in eV, by q": {"0": {"HSE06": -2.87, "HISS": -2.99, "TASK": -3.2, "r²SCAN": -3.76}}, "agreement_of_the_functionals": {"formation_energies_of_one_sign": "3 of 3"}, "run_times": ["r²SCAN relaxation in our DFT code (205 atoms): 38 s on 16 vCPUs (AMD EPYC).", "search of the defect's forms with the learned potential PET-MAD, 2 runs (206 atoms): 209 to 220 s each on 16 vCPUs (AMD EPYC, Intel Xeon).", "r²SCAN single point with a search for lower states in our DFT code (205 atoms): 169 s on 16 vCPUs (AMD EPYC).", "r²SCAN rough single points on the proposed forms in our DFT code, 8 runs (206 atoms): 29 to 142 s each on 16 vCPUs (AMD EPYC 9755, Intel Xeon 6975P-C).", "r²SCAN relaxation in our DFT code, 30 runs (205 to 206 atoms): 11 to 23 s each on one H100.", "relaxations with a learned potential, and not DFT, 6 runs (206 atoms): 8 to 15 s each on one shared H100.", "r²SCAN single point with a search for lower states in our DFT code, 3 runs (206 atoms): 12 to 13 s each on one H100.", "HSE06 relaxation in our DFT code (205 atoms): 310 s on 16 vCPUs (AMD EPYC).", "HSE06 single point with a search for lower states in our DFT code (205 atoms): 32 s on one H200.", "HSE06 relaxation in our DFT code, 8 runs (206 to 411 atoms): 14 to 72 s each on one H100.", "HSE06 single point with a search for lower states in our DFT code, 5 runs (206 atoms): 33 to 46 s each on one H100.", "HISS single point with a search for lower states in our DFT code, 3 runs (206 atoms): 49 s each on one H100.", "HISS single point with a search for lower states in our DFT code (205 atoms): 56 s on one H200.", "TASK single point with a search for lower states in our DFT code, 3 runs (206 atoms): 12 to 13 s each on one H100.", "TASK single point with a search for lower states in our DFT code (205 atoms): 130 s on 16 vCPUs (AMD EPYC)."]}